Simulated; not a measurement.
{"series": "Responses to fields and strains: Fluorite oxides with 2 Lu on cation sites and 1 anion vacancy, in a cell of 32 formula units, as a (111) film at -2% strain", "what_changes": "the host", "about": "These values are gathered from the members' own records, and the series may have further members that aren't given here. A pair of members is compared in the methods that have both. The methods disagree on it if two put it in opposite orders, each by more than any stated margin, and it's otherwise too close to tell if one is within that margin. Signs are counted likewise. A percentage is null where the mean size is within the margin. Agreement between methods doesn't show that they're right.", "quantities": [{"quantity": "the polar phase's static permittivity normal to the film", "methods_and_checks": ["DFT, for one domain at 0 K, from structures that the learned potential PET-MAD proposed. Each functional has its own relaxations. Against measurements, the static permittivity of stress-free cells in r²SCAN+rVV10 had errors of −31 to +145% (8 values) in HfO2 and its alloys and −11 to +27% (6 values) in ZrO2 and its alloys."], "members": [{"member": "Hf0.5Zr0.5O2", "r²SCAN+rVV10": 22.3, "r²SCAN": 23.0, "PBEsol": 23.6, "LDA": 22.3}, {"member": "HfO2", "r²SCAN+rVV10": 20.7, "r²SCAN": 21.4, "PBEsol": 22.0, "LDA": 20.9}, {"member": "ZrO2", "r²SCAN+rVV10": 24.4, "r²SCAN": 25.1, "PBEsol": 25.7, "LDA": 24.2}], "agreement": {"margin": 0.2, "all methods": {"on_each_member's_sign": {"agree": 3, "disagree": 0}, "on_each_pair's_order": {"agree": 3, "disagree": 0}}, "r²SCAN against r²SCAN+rVV10": {"on_each_member's_sign": {"agree": 3, "disagree": 0}, "on_each_pair's_order": {"agree": 3, "disagree": 0}, "mean_difference": 0.7, "mean_absolute_difference_as_percent_of_the_mean_size": 3.1, "mean_absolute_difference_in_changes_between_members_as_percent_of_their_mean_size": 0.0}, "PBEsol against r²SCAN+rVV10": {"on_each_member's_sign": {"agree": 3, "disagree": 0}, "on_each_pair's_order": {"agree": 3, "disagree": 0}, "mean_difference": 1.3, "mean_absolute_difference_as_percent_of_the_mean_size": 5.8, "mean_absolute_difference_in_changes_between_members_as_percent_of_their_mean_size": 0.0}, "LDA against r²SCAN+rVV10": {"on_each_member's_sign": {"agree": 3, "disagree": 0}, "on_each_pair's_order": {"agree": 3, "disagree": 0}, "mean_difference": 0.0, "mean_absolute_difference_as_percent_of_the_mean_size": 0.6, "mean_absolute_difference_in_changes_between_members_as_percent_of_their_mean_size": 10.8}}}, {"quantity": "the polar phase's e33, in C/m²", "methods_and_checks": ["DFT, for one domain at 0 K, from structures that the learned potential PET-MAD proposed. Each functional has its own relaxations. Signs are for an axis along the polarisation, as counted from the fluorite structure. This quantity wasn't checked against measurements in HfO2 or ZrO2."], "members": [{"member": "Hf0.5Zr0.5O2", "r²SCAN+rVV10": -1.73, "r²SCAN": -1.46, "PBEsol": -1.62, "LDA": -1.91}, {"member": "HfO2", "r²SCAN+rVV10": -1.57, "r²SCAN": -1.35, "PBEsol": -1.48, "LDA": -1.7}, {"member": "ZrO2", "r²SCAN+rVV10": -1.94, "r²SCAN": -1.63, "PBEsol": -1.8, "LDA": -2.19}], "agreement": {"margin": 0.015, "all methods": {"on_each_member's_sign": {"agree": 3, "disagree": 0}, "on_each_pair's_order": {"agree": 3, "disagree": 0}}, "r²SCAN against r²SCAN+rVV10": {"on_each_member's_sign": {"agree": 3, "disagree": 0}, "on_each_pair's_order": {"agree": 3, "disagree": 0}, "mean_difference": 0.267, "mean_absolute_difference_as_percent_of_the_mean_size": 15.3, "mean_absolute_difference_in_changes_between_members_as_percent_of_their_mean_size": 24.3}, "PBEsol against r²SCAN+rVV10": {"on_each_member's_sign": {"agree": 3, "disagree": 0}, "on_each_pair's_order": {"agree": 3, "disagree": 0}, "mean_difference": 0.113, "mean_absolute_difference_as_percent_of_the_mean_size": 6.5, "mean_absolute_difference_in_changes_between_members_as_percent_of_their_mean_size": 13.5}, "LDA against r²SCAN+rVV10": {"on_each_member's_sign": {"agree": 3, "disagree": 0}, "on_each_pair's_order": {"agree": 3, "disagree": 0}, "mean_difference": -0.187, "mean_absolute_difference_as_percent_of_the_mean_size": 10.7, "mean_absolute_difference_in_changes_between_members_as_percent_of_their_mean_size": 32.4}}}, {"quantity": "the polar phase's d33 with its plane clamped, in pm/V", "methods_and_checks": ["DFT, for one domain at 0 K, from structures that the learned potential PET-MAD proposed. Each functional has its own relaxations. Signs are for an axis along the polarisation, as counted from the fluorite structure. This quantity wasn't checked against measurements in HfO2 or ZrO2."], "members": [{"member": "Hf0.5Zr0.5O2", "r²SCAN+rVV10": -3.02, "r²SCAN": -3.16, "PBEsol": -2.94, "LDA": -2.66}, {"member": "HfO2", "r²SCAN+rVV10": -2.56, "r²SCAN": -2.74, "PBEsol": -2.56, "LDA": -2.23}, {"member": "ZrO2", "r²SCAN+rVV10": -3.4, "r²SCAN": -3.52, "PBEsol": -3.25, "LDA": -3.01}], "agreement": {"margin": 0.05, "all methods": {"on_each_member's_sign": {"agree": 3, "disagree": 0}, "on_each_pair's_order": {"agree": 3, "disagree": 0}}, "r²SCAN against r²SCAN+rVV10": {"on_each_member's_sign": {"agree": 3, "disagree": 0}, "on_each_pair's_order": {"agree": 3, "disagree": 0}, "mean_difference": -0.147, "mean_absolute_difference_as_percent_of_the_mean_size": 4.9, "mean_absolute_difference_in_changes_between_members_as_percent_of_their_mean_size": 7.1}, "PBEsol against r²SCAN+rVV10": {"on_each_member's_sign": {"agree": 3, "disagree": 0}, "on_each_pair's_order": {"agree": 3, "disagree": 0}, "mean_difference": 0.0767, "mean_absolute_difference_as_percent_of_the_mean_size": 2.6, "mean_absolute_difference_in_changes_between_members_as_percent_of_their_mean_size": 17.9}, "LDA against r²SCAN+rVV10": {"on_each_member's_sign": {"agree": 3, "disagree": 0}, "on_each_pair's_order": {"agree": 3, "disagree": 0}, "mean_difference": 0.36, "mean_absolute_difference_as_percent_of_the_mean_size": 12.0, "mean_absolute_difference_in_changes_between_members_as_percent_of_their_mean_size": 7.1}}}, {"quantity": "the tetragonal phase's static permittivity normal to the film, with its fourfold axis at about 55° to the film's normal", "methods_and_checks": ["DFT, for one domain at 0 K, from structures that the learned potential PET-MAD proposed. Each functional has its own relaxations. Against measurements, the static permittivity of stress-free cells in r²SCAN+rVV10 had errors of −31 to +145% (8 values) in HfO2 and its alloys and −11 to +27% (6 values) in ZrO2 and its alloys."], "members": [{"member": "Hf0.5Zr0.5O2", "note": "In r²SCAN+rVV10, r²SCAN and PBEsol the tetragonal cell has distorted with the cell's own period, and only 53 to 57% of the Hf and Zr that could have eight bonds keep them. That can halve its permittivity. The other methods are in a less distorted form.", "r²SCAN+rVV10": 36.6, "r²SCAN": 34.7, "PBEsol": 37.5, "LDA": 41.3}, {"member": "HfO2", "note": "In every method the tetragonal cell has distorted with the cell's own period, and only 34 to 76% of the Hf and Zr that could have eight bonds keep them. That can halve its permittivity.", "r²SCAN+rVV10": 29.2, "r²SCAN": 26.8, "PBEsol": 28.6, "LDA": 42.3}, {"member": "ZrO2", "note": "In r²SCAN the tetragonal cell has distorted with the cell's own period, and only 76% of the Hf and Zr that could have eight bonds keep them. That can halve its permittivity. The other methods are in a less distorted form.", "r²SCAN+rVV10": 44.7, "r²SCAN": 51.8, "PBEsol": 45.8, "LDA": 42.7}], "agreement": {"margin": 0.4, "all methods": {"on_each_member's_sign": {"agree": 3, "disagree": 0}, "on_each_pair's_order": {"agree": 1, "disagree": 1, "too_close_to_tell": 1}}, "r²SCAN against r²SCAN+rVV10": {"on_each_member's_sign": {"agree": 3, "disagree": 0}, "on_each_pair's_order": {"agree": 3, "disagree": 0}, "mean_difference": 0.933, "mean_absolute_difference_as_percent_of_the_mean_size": 10.3, "mean_absolute_difference_in_changes_between_members_as_percent_of_their_mean_size": 61.3}, "PBEsol against r²SCAN+rVV10": {"on_each_member's_sign": {"agree": 3, "disagree": 0}, "on_each_pair's_order": {"agree": 3, "disagree": 0}, "mean_difference": 0.467, "mean_absolute_difference_as_percent_of_the_mean_size": 2.4, "mean_absolute_difference_in_changes_between_members_as_percent_of_their_mean_size": 11.0}, "LDA against r²SCAN+rVV10": {"on_each_member's_sign": {"agree": 3, "disagree": 0}, "on_each_pair's_order": {"agree": 1, "disagree": 1, "too_close_to_tell": 1}, "mean_difference": 5.27, "mean_absolute_difference_as_percent_of_the_mean_size": 17.9, "mean_absolute_difference_in_changes_between_members_as_percent_of_their_mean_size": 97.4}}}]}